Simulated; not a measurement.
{"material": "Dy on 6H-SiC(000-1)", "family": "contacts to silicon carbide", "design": {"semiconductor": "6H-SiC", "face": "(000-1)", "contact": "Dy"}, "name": "Dy on 6H-SiC(000-1)", "semiconductor": "6H-SiC", "semiconductor_face": "(000-1)", "contact": "Dy", "contact_structure": "hcp", "contact_space_group": "P6_3/mmc", "spin": "none, so any magnetic order is left out", "terminating_element": null, "segregated_element": null, "method": "Periodic cells of alternating semiconductor and contact, each with two interfaces and its own orientation of the contact, which takes the strain. The learned potential PET-MAD chose each cell's endings and arrangement. Our DFT code then relaxed all but the semiconductor's middle in r²SCAN (PAW, 480 eV). A barrier joins r²SCAN's Fermi level to the bulk's HSE06 band edges through the electrostatic potential in that middle, with spin–orbit coupling in the valence edge. It is the named face's, and the interface energy is the mean of that face's and the opposite one's. The interface energy is against the bulk semiconductor and the strained contact, whose strain energy is the learned potential's, at the chemical potentials given, which are in the middle of any range that is left free, and against the pure element for any added atoms. That with no reservoir has each cell at the potentials that favour it least, of those that the two crystals allow. A relaxation has settled once its forces are under 0.12 eV/Å and the next step promises under 0.03 eV, or once they are under 0.35 eV/Å and two steps have gained under 0.03 eV.", "check_against_measurements": {"summary": "This method failed its comparison with measurements on such contacts. Against 8 published barriers of cleanly laid or reacted contacts on bare 6H-SiC, it was 0.39 eV off (root mean square), and 0.18 eV too high on average. Seven more, on oxygen-covered 3C-SiC, were 0.71 eV too low. Over all 15, the difference between two contacts was 0.51 eV off, which is worse than the 0.41 eV of predicting none, and had the right sign in only 12 of 23 pairs that differ by 0.2 eV or more. Most compounds, and interface energies, are unchecked. The calculated gaps are 0.11 to 0.14 eV under the measured ones in Hara's thesis (Kyoto University). So these values are this method's, and aren't known to be a real contact's.", "properties": {}}, "known_limit": "Where our DFT code holds a lanthanide's 4f shell in the core, it uses pslibrary's PAW files with an added f projector. That projector was set by agreement with VASP, so a repeat in VASP isn't wholly independent.", "notes": ["on this polar face the barrier is rough, as the potential's slope in the semiconductor's middle is followed in a straight line to the face", "the 4f electrons of Dy are held in the core, as for a trivalent atom", "every interface is clean and at 0 K; the search lets the outer 3 to 4 Å of each crystal mix, which for a reactive metal can take up most or all of the contact, as that may be only 11 Å thick", "the search is short and can miss the lowest arrangement, and the barriers have no image lowering or band bending", "the k-mesh is shifted to leave out the zone's centre, so states at a band's very edge aren't sampled; a negative barrier means that the Fermi level lies in the band, and its size is rough", "VASP supplied the band edges' small steps from the k-mesh to the true extrema, and the spin–orbit shift", "the learned potential was given Y in place of Dy", "the search could add or remove outer atoms, so the element that meets the contact needn't be the one that usually ends this face"], "caution": "Some of these results are doubtful; see the notes after them.", "electron_barrier_eV": 1.89, "hole_barrier_eV": 1.02, "hse06_band_gap_eV": 2.91, "interface_energy_J_per_m2": 0.7, "interface_energy_with_no_reservoir_J_per_m2": 0.79, "values_are": "means over the cells", "cells_without_a_result": 0, "barrier_standard_error_eV": 0.27, "barrier_standard_error_is": "from the 0.27 eV by which such a contact's cells usually scatter", "chemical_potentials_against_the_elements_eV": {"Si": -0.36, "C": -0.36, "Dy": 0.0}, "cells": [{"contact_face": "(0001)", "contact_strains_percent": [-2.2, -2.2], "area_angstrom2": 32.8, "formula": "C29Dy18Si30", "electron_barrier_eV": 1.89, "hole_barrier_eV": 1.02, "interface_energy_J_per_m2": 0.7, "rough_electron_barrier_at_the_opposite_face_eV": 1.34, "k_mesh": [6, 6, 1], "largest_force_eV_per_angstrom": 0.33, "relaxation_settled": true, "thickest_mixed_layer_angstrom": 2.9, "contact_atoms": 18, "contact_atoms_over_3.6_angstrom_from_the_semiconductors": 9, "structure_from_the_learned_potential": {"lattice_angstrom": [[6.153, 0.0, 0.0], [3.077, 5.329, 0.0], [0.529, 0.814, 36.704]], "species": ["Dy", "Dy", "Dy", "C", "Dy", "Dy", "Dy", "C", "C", "C", "C", "Si", "Si", "Si", "Si", "Si", "Si", "Si", "C", "C", "C", "C", "Si", "Si", "Si", "Si", "C", "C", "C", "C", "Si", "Si", "Si", "Si", "C", "C", "C", "C", "Si", "Si", "Si", "Si", "C", "C", "C", "C", "Si", "Si", "Si", "Si", "C", "C", "C", "C", "Si", "Si", "Si", "Si", "C", "C", "C", "C", "Si", "Si", "Si", "Dy", "Dy", "Dy", "Dy", "Dy", "Dy", "Dy", "Dy", "Dy", "Dy", "Dy", "Dy"], "cartesian_positions_angstrom": [[2.438, 2.684, -13.034], [5.607, 4.509, -12.994], [5.7, 1.01, -13.023], [6.586, 2.826, -11.691], [4.693, 2.659, -10.21], [7.634, 4.36, -10.21], [1.531, 0.88, -8.711], [6.18, 5.324, -7.232], [9.207, 5.312, -7.233], [7.686, 2.698, -7.241], [4.612, 2.666, -7.23], [4.62, 0.872, -7.773], [3.059, 3.558, -7.779], [6.161, 3.57, -7.762], [0.012, 0.005, -5.376], [1.538, 2.655, -5.38], [6.145, 5.337, -5.376], [4.616, 2.665, -5.311], [4.616, 0.886, -4.716], [6.157, 3.555, -4.717], [1.539, 0.89, -4.719], [3.074, 3.553, -4.716], [4.615, 0.888, -2.831], [6.153, 3.553, -2.831], [1.538, 0.888, -2.831], [3.077, 3.553, -2.831], [3.077, 1.776, -2.204], [4.615, 4.441, -2.204], [6.153, 1.776, -2.204], [7.692, 4.441, -2.204], [3.077, 1.776, -0.317], [4.615, 4.441, -0.317], [6.153, 1.776, -0.317], [7.692, 4.441, -0.317], [0.0, 0.0, 0.307], [1.538, 2.664, 0.307], [6.153, 5.329, 0.307], [4.615, 2.664, 0.307], [0.0, 0.0, 2.2], [1.538, 2.664, 2.2], [6.153, 5.329, 2.2], [4.615, 2.664, 2.2], [3.077, 1.776, 2.831], [4.615, 4.441, 2.831], [6.153, 1.776, 2.831], [7.692, 4.441, 2.831], [3.077, 1.768, 4.719], [4.619, 4.442, 4.718], [6.154, 1.775, 4.731], [7.688, 4.442, 4.719], [4.614, 0.885, 5.356], [6.153, 3.554, 5.353], [1.54, 0.884, 5.356], [3.077, 3.549, 5.333], [3.076, 3.546, 7.208], [6.153, 3.596, 7.254], [1.574, 0.863, 7.26], [4.58, 0.864, 7.262], [7.689, 2.662, 7.832], [4.616, 2.664, 7.832], [0.0, -0.01, 7.834], [3.077, -0.001, 7.927], [7.683, 2.694, 9.7], [4.623, 2.716, 9.7], [3.091, 5.245, 9.701], [3.088, 0.025, 10.435], [6.158, 1.758, 11.905], [3.079, 3.526, 11.938], [5.052, 0.005, 14.788], [5.147, 3.6, 14.798], [2.063, 1.725, 14.807], [6.14, 5.322, 17.717], [6.13, 1.777, 17.709], [3.06, 3.558, 17.709], [2.036, 1.78, 20.636], [5.111, 3.558, 20.66], [8.19, 5.338, 20.658]]}, "structure_relaxed_in_r2scan": {"lattice_angstrom": [[6.153, 0.0, 0.0], [3.077, 5.329, 0.0], [0.406, 0.951, 36.257]], "species": ["Dy", "Dy", "Dy", "C", "Dy", "Dy", "Dy", "C", "C", "C", "C", "Si", "Si", "Si", "Si", "Si", "Si", "Si", "C", "C", "C", "C", "Si", "Si", "Si", "Si", "C", "C", "C", "C", "Si", "Si", "Si", "Si", "C", "C", "C", "C", "Si", "Si", "Si", "Si", "C", "C", "C", "C", "Si", "Si", "Si", "Si", "C", "C", "C", "C", "Si", "Si", "Si", "Si", "C", "C", "C", "C", "Si", "Si", "Si", "Dy", "Dy", "Dy", "Dy", "Dy", "Dy", "Dy", "Dy", "Dy", "Dy", "Dy", "Dy"], "cartesian_positions_angstrom": [[2.498, 2.58, -12.901], [5.763, 4.413, -12.985], [5.857, 0.918, -12.84], [6.643, 2.826, -11.561], [4.687, 2.666, -10.148], [7.591, 4.349, -10.027], [1.506, 0.884, -8.699], [6.172, 5.333, -7.25], [9.193, 5.318, -7.236], [7.675, 2.718, -7.269], [4.595, 2.668, -7.22], [4.613, 0.893, -7.779], [3.068, 3.566, -7.776], [6.123, 3.574, -7.745], [0.001, 0.007, -5.367], [1.532, 2.664, -5.378], [6.144, 5.341, -5.371], [4.606, 2.667, -5.307], [4.611, 0.89, -4.719], [6.15, 3.558, -4.726], [1.534, 0.895, -4.733], [3.067, 3.557, -4.723], [4.615, 0.888, -2.831], [6.153, 3.553, -2.831], [1.538, 0.888, -2.831], [3.077, 3.553, -2.831], [3.077, 1.776, -2.204], [4.615, 4.441, -2.204], [6.153, 1.776, -2.204], [7.692, 4.441, -2.204], [3.077, 1.776, -0.317], [4.615, 4.441, -0.317], [6.153, 1.776, -0.317], [7.692, 4.441, -0.317], [0.0, 0.0, 0.307], [1.538, 2.664, 0.307], [6.153, 5.329, 0.307], [4.615, 2.664, 0.307], [0.0, 0.0, 2.2], [1.538, 2.664, 2.2], [6.153, 5.329, 2.2], [4.615, 2.664, 2.2], [3.077, 1.776, 2.831], [4.615, 4.441, 2.831], [6.153, 1.776, 2.831], [7.692, 4.441, 2.831], [3.076, 1.772, 4.719], [4.621, 4.442, 4.72], [6.152, 1.774, 4.732], [7.686, 4.441, 4.719], [4.61, 0.885, 5.35], [6.154, 3.552, 5.357], [1.54, 0.886, 5.354], [3.078, 3.554, 5.333], [3.08, 3.558, 7.209], [6.154, 3.585, 7.262], [1.574, 0.866, 7.258], [4.572, 0.863, 7.249], [7.702, 2.666, 7.838], [4.61, 2.66, 7.835], [-0.005, 0.003, 7.834], [3.072, -0.009, 7.935], [7.823, 2.666, 9.694], [4.533, 2.571, 9.695], [3.006, 5.379, 9.695], [3.04, -0.061, 10.449], [6.185, 1.817, 11.87], [3.092, 3.591, 11.888], [5.062, 0.022, 14.708], [5.165, 3.622, 14.7], [2.08, 1.726, 14.724], [6.156, 5.311, 17.535], [6.128, 1.777, 17.537], [3.089, 3.568, 17.533], [2.047, 1.768, 20.344], [5.108, 3.509, 20.401], [8.248, 5.329, 20.374]]}}], "notes_on_the_results": {"notes": ["in its cell the two crystals have mixed, so the interface isn't abrupt: the barrier there is that of the mixed layer found, and not of the contact's own crystal and face, and the interface energy includes the heat of that reaction, as far as this thin cell and short search let it go", "the search could add or remove atoms at the chemical potentials given, as if from a reservoir, and the interface energy includes what that gained; had the two crystals been their only source, with pure elements left over, the same cells would give 0.79 J/m², or less if those elements reacted in turn"]}, "run_times": ["structure search with the learned potential PET-MAD (77 atoms): 480 s on 16 vCPUs (AMD EPYC).", "r²SCAN relaxation in our DFT code (77 atoms): 132 s on 16 vCPUs (AMD EPYC).", "r²SCAN single point in our DFT code (77 atoms): 161 s on 16 vCPUs (AMD EPYC)."]}